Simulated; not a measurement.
{"formula": "AgAsSe2", "space_group": "R-3m", "property": "the gap's shift by zero-point motion and by warming, and its slope", "method": {"name": "the gap with temperature, starting from the crystal as relaxed in r²SCAN", "program": "VASP 6.6.1; our DFT code; the learned potential PET-OMAD; the learned potential PET-MAD", "settings": {"functional": "r2SCAN"}, "run_in": "r²SCAN", "in_general": "Second-order perturbation theory (Allen, Heine and Cardona, non-adiabatic) shifts the ground state's band edges by PBEsol's or r²SCAN's harmonic phonons, corrected for long polar waves. Thermal expansion comes from a learned potential, which relaxes the crystal itself, and its effect from the ground state's method. Anharmonicity, spin–orbit coupling and excitons are omitted. PBE's zero-point shifts mostly lie within 25% of measured ones (Miglio and others, 2020), and slopes are usually too gentle. A run that names no functional takes r²SCAN where the tool allows that for the crystal, and otherwise PBEsol. In our tests on 15 crystals, r²SCAN's zero-point shifts were 40% over measured ones at the median. PBEsol's shifts are ABINIT's or Quantum ESPRESSO 7.5's, with our own pseudopotentials. r²SCAN's are VASP's, from displaced supercells. Our scripts join the sums and work out α, the expansion, supercells' force constants and, outside ABINIT, the longest waves."}, "structure": {"cell": {"a": 3.892, "c": 19.619}, "sites": [["Ag", "3a", 0, 0, 0], ["As", "3b", 0, 0, 0.5], ["Se", "6c", 0, 0, 0.2454]], "relaxed_in": "r²SCAN", "starting_structure": "a measured one from the Crystallography Open Database"}, "values": {"zero-point_shift_of_the_gap_with_r²SCAN's_phonons_in_meV": null, "shift_of_the_gap_at_300_K_from_the_static_crystal's_with_r²SCAN's_phonons_in_meV": null, "change_of_the_gap_with_temperature_near_300_K_with_r²SCAN's_phonons_in_meV/K": null, "change_of_the_gap_with_temperature_near_300_K_at_a_fixed_lattice_with_r²SCAN's_phonons_in_meV/K": null, "zero-point_shift_of_the_gap_at_a_fixed_lattice_with_r²SCAN's_phonons_in_meV": null, "shift_of_the_gap_at_300_K_at_a_fixed_lattice_with_r²SCAN's_phonons_in_meV": null, "band_gap_at_300_K_with_r²SCAN's_phonons_in_eV": null, "Fröhlich_coupling_α_of_the_more_strongly_coupled_carrier_with_r²SCAN's_phonons": null}, "notes_on_the_results": {"notes": ["The gap with temperature, by the non-adiabatic theory of Allen, Heine and Cardona in VASP, with r²SCAN's electrons and harmonic phonons in the ground state's own cell: no result. In r²SCAN its gap is only 0.10 eV, which is under the 0.2 eV from which this project trusts the theory."]}, "run_times": {"this_calculation": ["Our DFT code, r²SCAN single point (4 atoms, 256 k-points): 4 s on 4 vCPUs (Intel Xeon).", "Our DFT code, r²SCAN DFPT permittivity and Born charges with their ground state (4 atoms, 256 k-points, 2,048-point k-mesh for the field's response in a reduced basis, 4,840-point k-mesh for the sum of the electric susceptibility): 2.7 min on 16 vCPUs (AMD EPYC).", "The learned potential PET-OMAD, relaxation, and quasi-harmonic phonons in supercells (4-atom unit cell): 45 s on 4 vCPUs (AMD EPYC).", "The learned potential PET-MAD, relaxation, and quasi-harmonic phonons in supercells (4-atom unit cell): 43 s on 4 vCPUs (AMD EPYC)."]}}